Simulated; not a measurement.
{"formula": "CaLa2Cr2Ti2O12", "space_group": "C2", "property": "Bader charges", "method": {"name": "r²SCAN+U (U = 1 eV on Cr and 1.4 eV on Ti), with Bader's analysis of the density", "program": "our DFT code", "known_error": "In our tests on over 100 crystals, our DFT code's and VASP's mean charges of an element differed by 0.01 e in the median, and by about 0.3 e at most, in perchlorates, where our DFT code's match a calculation with all the electrons."}, "notes": ["Sites are numbered by element in the order of the structure's list, and are given only where an element's atoms differ by 0.05 e or more.", "A Bader charge is not an oxidation state: in a salt it's usually smaller, and in an alloy it also counts how the atoms share the space.", "Our own script averages the atoms' charges, and gives any maximum of the density on a bond between two like atoms of a non-metal or metalloid to those atoms.", "The remaining notes are on the crystal's structure and ground state.", "r²SCAN+U can choose the wrong magnetic order, or give one to a crystal that really has none."], "structure": {"cell": {"a": 7.53, "b": 7.794, "c": 7.57, "beta": 90.04}, "sites": [["Ca", "2a", 0, 0, 0], ["La", "2a", 0, 0.5025, 0], ["La", "2b", 0, 0.9914, 0.5], ["Cr", "4c", 0.2481, 0.7469, 0.7468], ["Ti", "4c", 0.2479, 0.2474, 0.7432], ["O", "4c", 0.0036, 0.7347, 0.7155], ["O", "4c", 0.0049, 0.2585, 0.2032], ["O", "4c", 0.2079, 0.7483, 0.9959], ["O", "4c", 0.2117, 0.2474, 0.4945], ["O", "4c", 0.2236, 0.9987, 0.7602], ["O", "4c", 0.2262, 0.9969, 0.2389]], "relaxed_in": "r²SCAN+U (U = 1 eV on Cr and 1.4 eV on Ti)", "starting_structure": "a calculated one from the Alexandria database"}, "values": {"mean_charges_e": {"Ca": 1.61, "La": 2.18, "Cr": 2.1, "Ti": 2.37, "O": -1.24}, "charges_of_unlike_sites_e": {"O1": -1.19, "O2": -1.24, "O3": -1.27, "O4": -1.17, "O5": -1.29, "O6": -1.28}, "mean_basin_volumes_Å3": {"Ca": 11.1, "La": 16.9, "Cr": 6.6, "Ti": 6.7, "O": 12.4}}, "ground_state": {"method": "r²SCAN+U", "program": "our DFT code", "energy_above_hull_meV_per_atom": 97, "magnetic_order": "antiferromagnetic"}, "notes_on_the_results": {"notes": ["The remaining notes are on the crystal's structure and ground state.", "The crystal's relaxation began in space group P1 with 19 atoms in the primitive cell, and ended within 0.03 Å of the higher symmetry of space group C2.", "In our tests on oxides of tetravalent or pentavalent Cr, so narrow a gap in r²SCAN with a U was typically a quarter of HSE06's. So it may be several times too narrow, though the only one that we could set against measurement was too wide."]}, "run_times": {"this_property": ["Our DFT code, r²SCAN+U single point with Bader charges (38 atoms, 96 k-points, spin-polarised): 4.5 min on 16 vCPUs (AMD EPYC)."]}}